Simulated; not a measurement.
{"material": "amorphous SiO₂/largely crystalline HfO₂ with an oxide layer of 75% In and 25% Ge", "family": "dipole layers between amorphous silica and largely crystalline hafnia", "design": {"dopant": "Ge", "codopant": "In", "share": 75}, "added_cations_1e14_per_cm2": {"Ge": 1.81, "In": 5.44}, "method": "Learned potentials made this structure. NEP89 quenched the two films, and PET-MAD relaxed them, and then, with every mass set to 25 u, melted the middle of the stack at 5000 K, held it at 3200 K for 4.5 ps, cooled it to 1400 K in 9 ps and then to 100 K, and relaxed it. r²SCAN at 500 eV (PAW, Γ point, dipole correction) then relaxed it for up to 12 steps, towards 0.12 eV/Å. Atoms tagged 0 stayed where the potentials put them, and those tagged 2 moved as one body. The undoped stacks' and crystalline oxides' values were calculated beforehand in the DFT code, with the same PAW files. A threshold shift is the vacuum step of a blank, which is the same stack with a layer of HfO₂, less this stack's.", "check_against_measurements": "This method missed its check: for six elements, differences between mean shifts were 0.32 V off, where 0.25 was allowed and predicting no change gives 0.44. That supports a large change's direction, and not its size. The other quantities are unchecked. No measured shift was compared for Ge. No measured shift was compared for In.", "limits": "There is no silicon channel, gate metal or fixed charge, and the layer was put at the interface by hand. The potentials have no explicit long-range electrostatics. PET-MAD's energies favour large dipoles more than r²SCAN's do, so it probably exaggerates differences between layers. The slab's free faces can set its gap. The melt's height is fixed by an assumed volume for each oxide, which the added thickness mostly repeats.", "note": "This is one small glass. Its step scatters from glass to glass by 0.6 to 1.2 V, depending on the layer, so only the mean of many is a prediction. A state's shares are as the DFT code divides it among the atoms, and another division would give other shares.", "zero_of_the_shifts": "The blank only adds HfO₂ to HfO₂, which should shift nothing, yet its vacuum step lies 0.26 ± 0.05 V from that of the stack with no layer, for an unknown cause. So the zero of these shifts is unsure by about that much, and those from the blank were mostly more negative than the measured ones. This layer's mean shift is negative from the blank and positive from the stack with no layer, so the calculation doesn't show which way it moves a threshold.", "threshold_shift_of_all_cells_V": {"mean": -0.143, "standard_error": 0.076, "cells": 127, "mean_from_the_stack_with_no_layer": 0.118}, "r2SCAN": {"vacuum_step_hafnia_less_silica_eV": -2.008, "slab_gap_eV": 3.013, "highest_filled_state_shares": {"Si": 0.03, "O": 0.95, "Hf": 0.0, "In": 0.02, "Ge": 0.0}, "lowest_empty_state_shares": {"Si": 0.01, "O": 0.58, "Hf": 0.1, "In": 0.21, "Ge": 0.09}, "threshold_shift_V": 1.046, "largest_force_left_eV_per_angstrom": 0.079, "dopants": {"Ge": {"effective_coordination_number": 3.94, "oxygen_bond_angstrom": 1.752, "share_of_its_oxygens_on_Si": 0.0, "share_of_its_oxygens_on_Hf": 0.57}, "In": {"effective_coordination_number": 4.8, "oxygen_bond_angstrom": 2.124, "share_of_its_oxygens_on_Si": 0.28, "share_of_its_oxygens_on_Hf": 0.56}}, "Si_O_Si_bridges": 42, "oxygens_on_one_Si": 12, "O_O_bonds": 0}, "structure_from_the_learned_potentials": {"cell_angstrom": [10.5, 10.5, 29.0], "elements": "Si O Si O O Si Si O Si O O O O Si O Si O O O O Si O Si O O Si Si Si O O O O Si O O Si O O O Si O O O Si O Si O O O O O O O Si Si O O O O O O O Si Si Si O Si O O Si O O Hf Hf Hf Hf Hf O O O Hf Hf O Hf Hf O O O O O O Hf O O O O O O Hf Hf O Hf O O O O O O Hf O O O Hf O Hf O Hf Hf O O O O O Hf O Hf O O O O O Hf Hf O Hf Hf O O O O O O O O O O In O O In Ge Ge O O In O O O In O O In In O O", "tags": "111100101001000000000101111000010101001010100010101100110001111111110011222122222111221121121212111112121112121222121121221212121221122121112122111111111111111111111", "positions_angstrom": [[7.118, 4.761, 9.141], [4.926, 2.868, 12.023], [0.524, 2.536, 12.793], [4.131, 8.236, 19.213], [0.617, 8.298, 5.786], [5.634, 7.336, 8.467], [4.591, 3.441, 10.593], [6.863, 6.361, 8.916], [3.483, 9.165, 17.97], [8.092, 10.269, 7.862], [0.619, 5.64, 5.922], [5.029, 8.125, 9.759], [3.835, 1.949, 5.296], [0.667, 4.243, 6.752], [4.625, 6.351, 7.641], [8.202, 0.136, 6.268], [4.425, 3.103, 7.537], [7.179, 9.641, 5.456], [0.771, 4.534, 8.35], [8.822, 2.155, 8.496], [4.677, 1.736, 8.376], [5.856, 3.997, 9.752], [8.435, 2.931, 7.13], [2.526, 8.712, 9.456], [7.658, 5.062, 12.817], [2.78, 5.848, 11.433], [2.219, 0.329, 11.754], [1.352, 7.004, 6.382], [7.817, 1.752, 6.145], [5.42, 7.312, 5.294], [9.778, 3.491, 6.43], [10.441, 8.764, 10.204], [3.579, 0.453, 5.939], [7.764, 2.625, 12.092], [2.006, 3.444, 6.319], [3.697, 8.583, 10.564], [9.753, 10.49, 5.787], [1.272, 7.04, 8.015], [3.418, 7.346, 11.593], [5.799, 8.831, 5.861], [3.641, 10.031, 11.371], [2.869, 7.014, 5.833], [1.956, 1.905, 12.224], [7.788, 0.97, 8.911], [6.238, 1.427, 8.7], [0.658, 9.84, 6.284], [8.276, 4.468, 10.272], [2.009, 0.063, 5.729], [9.709, 6.44, 9.618], [0.725, 9.852, 7.893], [8.171, 0.627, 10.445], [7.726, 0.088, 13.006], [3.978, 0.544, 7.517], [3.627, 3.347, 6.142], [9.541, 7.561, 10.805], [1.358, 0.312, 10.373], [5.976, 8.555, 7.454], [4.214, 4.76, 5.543], [7.401, 4.099, 7.653], [2.328, 5.284, 12.86], [8.084, 8.075, 11.228], [3.974, 2.15, 9.782], [8.471, 4.076, 11.83], [0.683, 5.979, 9.1], [8.385, 1.114, 11.99], [3.683, 4.771, 10.665], [1.12, 9.518, 9.421], [10.129, 3.91, 12.218], [4.566, 9.791, 5.378], [4.319, 6.324, 6.038], [9.956, 1.349, 12.465], [1.506, 6.02, 10.457], [6.821, 4.355, 22.174], [9.408, 2.602, 23.272], [4.158, 9.604, 23.265], [2.548, 2.71, 15.563], [9.411, 9.602, 23.27], [8.262, 0.855, 23.698], [5.412, 6.103, 21.689], [2.69, 6.104, 21.885], [1.574, 4.355, 22.176], [4.402, 6.164, 19.621], [2.584, 6.174, 18.615], [2.726, 2.669, 19.241], [9.408, 6.101, 23.272], [5.452, 4.358, 23.649], [10.274, 9.376, 17.457], [1.345, 4.165, 20.088], [0.202, 7.857, 23.638], [7.807, 7.911, 14.964], [8.347, 0.728, 16.351], [1.575, 7.855, 22.169], [9.912, 9.47, 14.748], [8.26, 4.355, 23.7], [2.988, 8.345, 16.622], [0.201, 4.35, 23.646], [9.344, 4.537, 19.352], [2.175, 9.957, 18.454], [2.155, 6.45, 16.611], [1.333, 9.364, 14.868], [5.544, 5.806, 18.083], [6.824, 7.85, 22.17], [6.392, 2.779, 17.566], [2.688, 2.607, 21.889], [6.714, 0.811, 20.005], [4.809, 10.052, 17.745], [0.412, 5.639, 17.396], [0.163, 2.597, 21.69], [5.734, 2.566, 19.592], [7.942, 6.101, 21.878], [6.544, 7.546, 20.015], [5.409, 2.613, 21.689], [6.825, 0.855, 22.171], [2.687, 9.606, 21.877], [0.507, 9.781, 19.454], [5.451, 0.856, 23.637], [10.218, 2.729, 19.646], [5.963, 9.479, 19.291], [8.262, 7.848, 23.698], [0.982, 2.639, 18.017], [7.937, 2.606, 21.884], [3.011, 7.858, 23.696], [9.602, 0.909, 19.032], [4.158, 2.606, 23.275], [7.417, 3.043, 14.884], [1.572, 0.854, 22.171], [7.318, 8.995, 17.929], [3.011, 0.853, 23.696], [1.192, 7.922, 20.073], [0.16, 9.606, 21.685], [5.452, 7.855, 23.641], [8.526, 9.194, 16.448], [7.656, 5.971, 19.103], [3.011, 4.358, 23.706], [4.16, 6.105, 23.274], [0.457, 6.081, 19.523], [5.41, 9.6, 21.682], [1.618, 0.755, 15.764], [4.293, 2.629, 14.87], [9.277, 7.102, 19.238], [0.167, 6.1, 21.692], [1.367, 1.124, 20.131], [0.202, 0.85, 23.644], [7.934, 9.602, 21.888], [5.642, 5.163, 14.943], [9.576, 5.248, 14.993], [4.926, 4.284, 16.666], [9.224, 3.082, 16.948], [10.099, 7.195, 12.358], [10.455, 1.086, 17.0], [7.64, 2.345, 16.405], [9.528, 4.83, 16.701], [6.793, 4.361, 20.083], [8.006, 5.616, 17.077], [7.532, 5.867, 14.768], [3.486, 2.871, 17.389], [2.869, 4.835, 15.849], [0.921, 3.049, 14.287], [5.816, 3.457, 13.645], [4.134, 4.099, 19.72], [1.754, 9.93, 13.067], [0.517, 5.766, 13.546], [8.549, 8.733, 13.14], [4.16, 1.42, 19.625], [1.237, 7.287, 14.991]]}, "structure_after_r2SCAN": {"cell_angstrom": [10.5, 10.5, 29.0], "elements": "Si O Si O O Si Si O Si O O O O Si O Si O O O O Si O Si O O Si Si Si O O O O Si O O Si O O O Si O O O Si O Si O O O O O O O Si Si O O O O O O O Si Si Si O Si O O Si O O Hf Hf Hf Hf Hf O O O Hf Hf O Hf Hf O O O O O O Hf O O O O O O Hf Hf O Hf O O O O O O Hf O O O Hf O Hf O Hf Hf O O O O O Hf O Hf O O O O O Hf Hf O Hf Hf O O O O O O O O O O In O O In Ge Ge O O In O O O In O O In In O O", "tags": "111100101001000000000101111000010101001010100010101100110001111111110011222122222111221121121212111112121112121222121121221212121221122121112122111111111111111111111", "positions_angstrom": [[7.105, 4.759, 9.124], [4.792, 2.82, 11.95], [0.435, 2.42, 12.79], [4.042, 8.006, 18.981], [0.617, 8.298, 5.786], [5.634, 7.336, 8.467], [4.538, 3.449, 10.529], [6.863, 6.361, 8.916], [3.403, 8.948, 17.753], [8.092, 10.269, 7.862], [0.619, 5.64, 5.922], [5.021, 8.1, 9.768], [3.835, 1.949, 5.296], [0.667, 4.243, 6.752], [4.625, 6.351, 7.641], [8.202, 0.136, 6.268], [4.425, 3.103, 7.537], [7.179, 9.641, 5.456], [0.771, 4.534, 8.35], [8.822, 2.155, 8.496], [4.677, 1.736, 8.376], [5.856, 3.996, 9.77], [8.435, 2.931, 7.13], [2.516, 8.686, 9.467], [7.609, 5.008, 12.686], [2.74, 5.822, 11.398], [2.198, 0.25, 11.743], [1.352, 7.004, 6.382], [7.817, 1.752, 6.145], [5.42, 7.312, 5.294], [9.778, 3.491, 6.43], [10.426, 8.753, 10.182], [3.579, 0.453, 5.939], [7.692, 2.562, 12.006], [2.006, 3.444, 6.319], [3.689, 8.55, 10.569], [9.753, 10.49, 5.787], [1.272, 7.04, 8.015], [3.395, 7.307, 11.59], [5.799, 8.831, 5.861], [3.644, 10.0, 11.374], [2.869, 7.014, 5.833], [1.895, 1.794, 12.295], [7.788, 0.97, 8.911], [6.238, 1.427, 8.7], [0.658, 9.84, 6.284], [8.304, 4.421, 10.196], [2.009, 0.063, 5.729], [9.663, 6.442, 9.516], [0.725, 9.852, 7.893], [8.164, 0.565, 10.422], [7.591, 0.039, 12.962], [3.978, 0.544, 7.517], [3.627, 3.347, 6.142], [9.47, 7.556, 10.694], [1.36, 0.298, 10.354], [5.976, 8.555, 7.454], [4.214, 4.76, 5.543], [7.401, 4.099, 7.653], [2.271, 5.211, 12.802], [8.008, 8.092, 11.072], [3.922, 2.148, 9.741], [8.43, 4.0, 11.744], [0.657, 5.98, 9.076], [8.306, 1.045, 11.964], [3.642, 4.785, 10.577], [1.115, 9.498, 9.409], [10.08, 3.79, 12.157], [4.566, 9.791, 5.378], [4.319, 6.324, 6.038], [9.867, 1.242, 12.464], [1.433, 6.017, 10.467], [6.691, 4.128, 21.951], [9.278, 2.375, 23.05], [4.028, 9.377, 23.043], [2.522, 2.483, 15.408], [9.28, 9.375, 23.047], [8.131, 0.628, 23.475], [5.282, 5.876, 21.467], [2.56, 5.877, 21.662], [1.444, 4.128, 21.954], [4.288, 5.93, 19.425], [2.469, 5.954, 18.42], [2.611, 2.437, 19.046], [9.277, 5.874, 23.049], [5.322, 4.131, 23.426], [10.241, 9.177, 17.227], [1.222, 3.933, 19.87], [0.071, 7.63, 23.416], [7.695, 7.802, 14.813], [8.256, 0.533, 16.166], [1.444, 7.628, 21.946], [9.837, 9.338, 14.584], [8.13, 4.128, 23.478], [2.888, 8.137, 16.414], [0.071, 4.123, 23.424], [9.219, 4.324, 19.186], [2.111, 9.751, 18.26], [2.066, 6.224, 16.417], [1.253, 9.16, 14.748], [5.45, 5.597, 17.896], [6.693, 7.623, 21.948], [6.306, 2.56, 17.374], [2.557, 2.38, 21.666], [6.604, 0.602, 19.794], [4.732, 9.831, 17.521], [0.317, 5.401, 17.184], [0.033, 2.37, 21.468], [5.606, 2.339, 19.372], [7.812, 5.874, 21.656], [6.444, 7.329, 19.811], [5.278, 2.386, 21.466], [6.694, 0.628, 21.948], [2.557, 9.378, 21.654], [0.424, 9.567, 19.22], [5.32, 0.629, 23.415], [10.102, 2.516, 19.417], [5.862, 9.267, 19.086], [8.131, 7.621, 23.475], [0.907, 2.424, 17.799], [7.807, 2.38, 21.661], [2.881, 7.632, 23.473], [9.514, 0.692, 18.792], [4.028, 2.379, 23.052], [7.397, 2.881, 14.724], [1.442, 0.628, 21.948], [7.253, 8.809, 17.767], [2.881, 0.626, 23.474], [1.074, 7.702, 19.855], [0.03, 9.379, 21.462], [5.322, 7.628, 23.419], [8.452, 9.016, 16.288], [7.555, 5.742, 18.895], [2.88, 4.131, 23.483], [4.029, 5.878, 23.052], [0.347, 5.862, 19.301], [5.28, 9.374, 21.459], [1.597, 0.546, 15.597], [4.285, 2.415, 14.744], [9.179, 6.88, 18.974], [0.037, 5.873, 21.469], [1.249, 0.909, 19.915], [0.071, 0.623, 23.422], [7.804, 9.375, 21.666], [5.563, 5.001, 14.786], [9.458, 5.107, 14.785], [4.853, 4.088, 16.483], [9.137, 2.887, 16.788], [9.964, 7.131, 12.248], [10.383, 0.91, 16.752], [7.564, 2.145, 16.231], [9.435, 4.62, 16.456], [6.658, 4.134, 19.867], [7.908, 5.386, 16.876], [7.417, 5.774, 14.622], [3.438, 2.651, 17.226], [2.81, 4.619, 15.689], [0.779, 2.909, 14.299], [5.792, 3.29, 13.528], [4.011, 3.88, 19.526], [1.703, 9.765, 12.971], [0.401, 5.667, 13.356], [8.43, 8.674, 13.008], [4.041, 1.184, 19.429], [1.105, 7.09, 14.85]]}, "run_times": ["melt and quench of 2 cells with the learned potential PET-MAD, 64 runs (165 atoms): 2,403 to 6,592 s each on 4 vCPUs (AMD EPYC, Intel Xeon).", "r²SCAN relaxation, 128 runs (165 atoms): 144 to 1,420 s each on 16 vCPUs (AMD EPYC, Intel Xeon).", "HSE06 single point, 4 runs (165 atoms): 436 to 690 s each on 16 vCPUs (AMD EPYC, Intel Xeon)."]}